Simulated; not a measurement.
{"formula": "CaGeO3", "space_group": "Pnma", "property": "vacancy", "of": {"defect": "Ca vacancy", "charge": 0}, "method": {"name": "r²SCAN supercell, relaxed in a fixed cell", "program": "dft", "known_error": "In 25 pure metals the vacancy's energy was 0.3 eV from the measured one on average and up to 1.1 eV off, and five vacancies other than O's in compounds with a gap were 0.2 to 1.1 eV too low; no alloy or metallic compound was checked, and of magnetic compounds only two oxides, whose O vacancies were 0.3 and 0.9 eV too high."}, "notes": ["It is in a supercell of 80 atoms that repeats every 10.5 Å.", "In the compound the chemical potential of Ca is at most its element's, and wherever it is lower, the vacancy costs less by as much.", "Only the neutral defect was calculated, though in a crystal with a gap a charged one may cost less.", "The remaining notes are on the crystal's structure and ground state.", "A real form can lie above another if it is made at high pressure or temperature. DFT can also misrank two forms, as r²SCAN puts rutile above anatase, and hcp Co above bcc.", "The gap in r²SCAN is typically 20 to 30% too narrow, by our tests."], "caution": "Some of these results are doubtful; see the notes after them.", "structure": {"cell": {"a": 5.285, "b": 7.449, "c": 5.261}, "sites": [["Ca", "4c", 0.035, 0.25, 0.493], ["Ge", "4a", 0, 0, 0], ["O", "4c", 0.4882, 0.25, 0.5676], ["O", "8d", 0.2145, 0.5351, 0.7136]], "relaxed_in": "r²SCAN", "starting_structure": "a calculated one from the Materials Project"}, "values": {"formation_energy_with_its_atom_put_in_its_element_eV": 10.31, "the_same_with_no_atom_moved_eV": 10.98, "element_as": "fcc Ca (space group Fm-3m)", "change_of_net_moment_muB": 1.9}, "ground_state": {"method": "r²SCAN", "program": "dft", "energy_above_hull_meV_per_atom": 65, "magnetic_order": "none"}, "notes_on_the_results": {"notes": ["Relaxing moves the nearest atoms: 8 O by 0.10 Å outwards on average.", "The crystal's gap in r²SCAN is 2.88 eV, and the vacancy leaves 2.0 holes in the valence band or near it.", "Many real oxides, nitrides and halides trap a hole on one or two anions beside a cation's vacancy, and a functional without exact exchange tends to spread it. So such a vacancy's empty levels may lie much deeper in the gap, and nothing here shows that it is a shallow acceptor.", "A learned potential (PET-OMat) gave DFT its first guess, and found no other low minimum by pushing the atoms around this vacancy. Four further starting structures for DFT had a new bond between two of the vacancy's anions. Those gave no clearly lower form. Also relaxed: the same site from a starting structure with bonded anions, 0.28 eV higher (its largest move is O's 1.21 Å and its shortest new contact is O–O at 1.50 Å); the same site from a starting structure with bonded anions, 0.55 eV higher (its largest move is O's 1.17 Å and its shortest new contact is O–O at 1.51 Å); the same site from a starting structure with bonded anions, 0.61 eV higher (its largest move is O's 1.21 Å and its shortest new contact is O–O at 1.50 Å).", "The remaining notes are on the crystal's structure and ground state.", "The crystal lies 65 meV per atom above another structure of this formula, one from the Materials Project in space group I4_1/a."]}, "run_times": {"this_property": ["The learned potential PET-OMat, relaxations of a supercell with a vacancy (79 atoms, 1 defect position): 65 s on 16 vCPUs (AMD EPYC).", "r²SCAN relaxation in a fixed cell, 8 runs (8 k-points): from 22 s (80 atoms, 4 steps) to 95 s (79 atoms, spin-polarised, 8 steps) on 16 vCPUs (AMD EPYC), summing to 7.6 min.", "r²SCAN single point, 16 runs (79 atoms, spin-polarised): from 29 s (8 k-points) to 94 s (3×3×3 k-mesh) on 16 vCPUs (AMD EPYC), summing to 13 min.", "r²SCAN single point, 2 runs (20 atoms): 6 s (32 k-points) and 15 s (108 k-points) on 4 vCPUs (Intel Xeon 6975P-C).", "Together these used 5.7 vCPU-hours.", "Its runs, timed or not, include those on the perfect crystal, but not any shared ones behind its element's energy."]}}